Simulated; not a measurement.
{"series": "Sn in diamond", "what_changes": "the dopant's concentration, and with it the shape of its ordered array", "about": "These values are gathered from the members' own records, and the series may have further members that aren't given here. A pair of members is compared in the methods that have both. The methods disagree on it if two put it in opposite orders, each by more than any stated margin, and it's otherwise too close to tell if one is within that margin. Signs are counted likewise. A percentage is null where the mean size is within the margin. Agreement between methods doesn't show that they're right.", "quantities": [{"quantity": "free electrons for each dopant, with holes negative", "methods_and_checks": ["Plane-wave PAW calculations in VASP 6.6.1 (our patched build) of ordered supercells with the undoped lattice, on r²SCAN's structures (with rVV10 in a layered host), with no spin–orbit coupling. Our own script unfolds their bands onto the host's."], "members": [{"member": "0.781% of the C sites (1.4×10²¹ cm⁻³)", "HSE06": 0.0, "r²SCAN": 0.0, "TASK": 0.0, "LAK": 0.0}, {"member": "1.56% of the C sites (2.8×10²¹ cm⁻³)", "note": "In HSE06, r²SCAN, TASK and LAK other states lie between the host's edges, so the cell's own gap is narrower.", "HSE06": 0.0, "r²SCAN": 0.0, "TASK": 0.0, "LAK": 0.0}, {"member": "3.12% of the C sites (5.5×10²¹ cm⁻³)", "note": "In HSE06, r²SCAN, TASK and LAK other states lie between the host's edges, so the cell's own gap is narrower.", "HSE06": 0.0, "r²SCAN": 0.0, "TASK": 0.0, "LAK": 0.0}], "agreement": {"margin": 0.15, "all methods": {"on_each_member's_sign": {"agree": 0, "disagree": 0, "too_close_to_tell": 3}, "on_each_pair's_order": {"agree": 0, "disagree": 0, "too_close_to_tell": 3}}, "r²SCAN against HSE06": {"on_each_member's_sign": {"agree": 0, "disagree": 0, "too_close_to_tell": 3}, "on_each_pair's_order": {"agree": 0, "disagree": 0, "too_close_to_tell": 3}, "mean_difference": 0.0, "mean_absolute_difference_as_percent_of_the_mean_size": null, "mean_absolute_difference_in_changes_between_members_as_percent_of_their_mean_size": null}, "TASK against HSE06": {"on_each_member's_sign": {"agree": 0, "disagree": 0, "too_close_to_tell": 3}, "on_each_pair's_order": {"agree": 0, "disagree": 0, "too_close_to_tell": 3}, "mean_difference": 0.0, "mean_absolute_difference_as_percent_of_the_mean_size": null, "mean_absolute_difference_in_changes_between_members_as_percent_of_their_mean_size": null}, "LAK against HSE06": {"on_each_member's_sign": {"agree": 0, "disagree": 0, "too_close_to_tell": 3}, "on_each_pair's_order": {"agree": 0, "disagree": 0, "too_close_to_tell": 3}, "mean_difference": 0.0, "mean_absolute_difference_as_percent_of_the_mean_size": null, "mean_absolute_difference_in_changes_between_members_as_percent_of_their_mean_size": null}}}, {"quantity": "the gap between the cell's own filled and empty bands, at the undoped lattice, in eV", "methods_and_checks": ["Plane-wave PAW calculations in VASP 6.6.1 (our patched build) of ordered supercells with the undoped lattice, on r²SCAN's structures (with rVV10 in a layered host), with no spin–orbit coupling. Our own script unfolds their bands onto the host's. It's over the k-points that were run, and counts the dopant's own bands. It's negative where they overlap, and isn't given where the carriers are clearly free or a band is partly filled."], "members": [{"member": "0.781% of the C sites (1.4×10²¹ cm⁻³)", "HSE06": 4.842, "r²SCAN": 3.891, "TASK": 3.899, "LAK": 4.253}, {"member": "1.56% of the C sites (2.8×10²¹ cm⁻³)", "note": "In HSE06, r²SCAN, TASK and LAK other states lie between the host's edges, so the cell's own gap is narrower.", "HSE06": 4.645, "r²SCAN": 3.697, "TASK": 3.691, "LAK": 4.047}, {"member": "3.12% of the C sites (5.5×10²¹ cm⁻³)", "note": "In HSE06, r²SCAN, TASK and LAK other states lie between the host's edges, so the cell's own gap is narrower.", "HSE06": 4.406, "r²SCAN": 3.403, "TASK": 3.337, "LAK": 3.686}], "agreement": {"margin": 0.01, "all methods": {"on_each_member's_sign": {"agree": 3, "disagree": 0}, "on_each_pair's_order": {"agree": 3, "disagree": 0}}, "r²SCAN against HSE06": {"on_each_member's_sign": {"agree": 3, "disagree": 0}, "on_each_pair's_order": {"agree": 3, "disagree": 0}, "mean_difference": -0.967, "mean_absolute_difference_as_percent_of_the_mean_size": 20.9, "mean_absolute_difference_in_changes_between_members_as_percent_of_their_mean_size": 12.6}, "TASK against HSE06": {"on_each_member's_sign": {"agree": 3, "disagree": 0}, "on_each_pair's_order": {"agree": 3, "disagree": 0}, "mean_difference": -0.989, "mean_absolute_difference_as_percent_of_the_mean_size": 21.3, "mean_absolute_difference_in_changes_between_members_as_percent_of_their_mean_size": 28.9}, "LAK against HSE06": {"on_each_member's_sign": {"agree": 3, "disagree": 0}, "on_each_pair's_order": {"agree": 3, "disagree": 0}, "mean_difference": -0.636, "mean_absolute_difference_as_percent_of_the_mean_size": 13.7, "mean_absolute_difference_in_changes_between_members_as_percent_of_their_mean_size": 30.0}}}, {"quantity": "the change in the gap between the host's band edges, at the undoped lattice, in eV", "methods_and_checks": ["Plane-wave PAW calculations in VASP 6.6.1 (our patched build) of ordered supercells with the undoped lattice, on r²SCAN's structures (with rVV10 in a layered host), with no spin–orbit coupling. Our own script unfolds their bands onto the host's. None of these functionals has the carriers' dynamical screening, which narrows a real doped crystal's gap, and only the hybrid has part of their exchange. The gap's narrowing by carriers missed our check: for Si in β-Ga₂O₃ and Zn in GaAs, HSE06 gave only about 12% of that inferred from measurements, and the meta-GGAs about 5%. For 11 isovalent dopants in tetrahedral hosts and In₂O₃, HSE06's change of gap, with the lattice free, always had the measured sign, and a median error of 0.02 eV, or 18% (15 to 34% in the meta-GGAs). It missed our check on the differences between one host's dopants. The array's shape matters. For 147 dopants in two shapes of cell, scaled to one concentration, r²SCAN's change of gap differed by a median of 0.012 eV (28% of it), and for one in ten by over 0.04 eV, or more than its own size. The edges are the host's own, at Γ and at 0.73 of the way from Γ to X, and each is the mean of any states that the dopant splits, at one k-point of the cell. Its own states, a split-off one or another valley may lie further into the gap."], "members": [{"member": "0.781% of the C sites (1.4×10²¹ cm⁻³)", "HSE06": -0.433, "r²SCAN": -0.426, "TASK": -0.391, "LAK": -0.484}, {"member": "1.56% of the C sites (2.8×10²¹ cm⁻³)", "note": "In HSE06, r²SCAN, TASK and LAK other states lie between the host's edges, so the cell's own gap is narrower.", "HSE06": -0.576, "r²SCAN": -0.568, "TASK": -0.545, "LAK": -0.633}, {"member": "3.12% of the C sites (5.5×10²¹ cm⁻³)", "note": "In HSE06, r²SCAN, TASK and LAK other states lie between the host's edges, so the cell's own gap is narrower.", "HSE06": -0.785, "r²SCAN": -0.771, "TASK": -0.76, "LAK": -0.865}], "agreement": {"margin": 0.01, "all methods": {"on_each_member's_sign": {"agree": 3, "disagree": 0}, "on_each_pair's_order": {"agree": 3, "disagree": 0}}, "r²SCAN against HSE06": {"on_each_member's_sign": {"agree": 3, "disagree": 0}, "on_each_pair's_order": {"agree": 3, "disagree": 0}, "mean_difference": 0.00967, "mean_absolute_difference_as_percent_of_the_mean_size": 1.6, "mean_absolute_difference_in_changes_between_members_as_percent_of_their_mean_size": 2.0}, "TASK against HSE06": {"on_each_member's_sign": {"agree": 3, "disagree": 0}, "on_each_pair's_order": {"agree": 3, "disagree": 0}, "mean_difference": 0.0327, "mean_absolute_difference_as_percent_of_the_mean_size": 5.5, "mean_absolute_difference_in_changes_between_members_as_percent_of_their_mean_size": 4.8}, "LAK against HSE06": {"on_each_member's_sign": {"agree": 3, "disagree": 0}, "on_each_pair's_order": {"agree": 3, "disagree": 0}, "mean_difference": -0.0627, "mean_absolute_difference_as_percent_of_the_mean_size": 10.5, "mean_absolute_difference_in_changes_between_members_as_percent_of_their_mean_size": 8.2}}}, {"quantity": "the change in the gap once the lattice is free, in eV", "methods_and_checks": ["Plane-wave PAW calculations in VASP 6.6.1 (our patched build) of ordered supercells with the undoped lattice, on r²SCAN's structures (with rVV10 in a layered host), with no spin–orbit coupling. Our own script unfolds their bands onto the host's. None of these functionals has the carriers' dynamical screening, which narrows a real doped crystal's gap, and only the hybrid has part of their exchange. The gap's narrowing by carriers missed our check: for Si in β-Ga₂O₃ and Zn in GaAs, HSE06 gave only about 12% of that inferred from measurements, and the meta-GGAs about 5%. For 11 isovalent dopants in tetrahedral hosts and In₂O₃, HSE06's change of gap, with the lattice free, always had the measured sign, and a median error of 0.02 eV, or 18% (15 to 34% in the meta-GGAs). It missed our check on the differences between one host's dopants. The array's shape matters. For 147 dopants in two shapes of cell, scaled to one concentration, r²SCAN's change of gap differed by a median of 0.012 eV (28% of it), and for one in ten by over 0.04 eV, or more than its own size. The edges are the host's own, at Γ and at 0.73 of the way from Γ to X, and each is the mean of any states that the dopant splits, at one k-point of the cell. Its own states, a split-off one or another valley may lie further into the gap. To that is added the undoped host's change of gap, in r²SCAN, under the strain that would free the doped cell."], "members": [{"member": "0.781% of the C sites (1.4×10²¹ cm⁻³)", "HSE06": -0.488, "r²SCAN": -0.481, "TASK": -0.447, "LAK": -0.54}, {"member": "1.56% of the C sites (2.8×10²¹ cm⁻³)", "note": "In HSE06, r²SCAN, TASK and LAK other states lie between the host's edges, so the cell's own gap is narrower.", "HSE06": -0.687, "r²SCAN": -0.68, "TASK": -0.656, "LAK": -0.744}, {"member": "3.12% of the C sites (5.5×10²¹ cm⁻³)", "note": "In HSE06, r²SCAN, TASK and LAK other states lie between the host's edges, so the cell's own gap is narrower.", "HSE06": -1.01, "r²SCAN": -0.996, "TASK": -0.985, "LAK": -1.091}], "agreement": {"margin": 0.01, "all methods": {"on_each_member's_sign": {"agree": 3, "disagree": 0}, "on_each_pair's_order": {"agree": 3, "disagree": 0}}, "r²SCAN against HSE06": {"on_each_member's_sign": {"agree": 3, "disagree": 0}, "on_each_pair's_order": {"agree": 3, "disagree": 0}, "mean_difference": 0.00933, "mean_absolute_difference_as_percent_of_the_mean_size": 1.3, "mean_absolute_difference_in_changes_between_members_as_percent_of_their_mean_size": 1.3}, "TASK against HSE06": {"on_each_member's_sign": {"agree": 3, "disagree": 0}, "on_each_pair's_order": {"agree": 3, "disagree": 0}, "mean_difference": 0.0323, "mean_absolute_difference_as_percent_of_the_mean_size": 4.4, "mean_absolute_difference_in_changes_between_members_as_percent_of_their_mean_size": 3.1}, "LAK against HSE06": {"on_each_member's_sign": {"agree": 3, "disagree": 0}, "on_each_pair's_order": {"agree": 3, "disagree": 0}, "mean_difference": -0.0633, "mean_absolute_difference_as_percent_of_the_mean_size": 8.7, "mean_absolute_difference_in_changes_between_members_as_percent_of_their_mean_size": 5.6}}}, {"quantity": "the lattice's mean linear strain over the dopants' density, in Å³", "methods_and_checks": ["r²SCAN in VASP 6.6.1 (our patched build): the stress of an ordered supercell, relaxed at the undoped lattice, over the host's stiffness. Against measured lattices, for 17 dopants in Si, Ge, diamond, GaAs, GaSb and two oxides, the median error in the strain over the dopants' density was 0.25 Å³, or 9%, with every sign right, which passed our check. In those oxides, Nb's in SrTiO₃ was 1% too large, and Sn's in In₂O₃ 37% too small. It has no layered host."], "members": [{"member": "0.781% of the C sites (1.4×10²¹ cm⁻³)", "r²SCAN": 5.83}, {"member": "1.56% of the C sites (2.8×10²¹ cm⁻³)", "note": "In HSE06, r²SCAN, TASK and LAK other states lie between the host's edges, so the cell's own gap is narrower.", "r²SCAN": 5.82}, {"member": "3.12% of the C sites (5.5×10²¹ cm⁻³)", "note": "In HSE06, r²SCAN, TASK and LAK other states lie between the host's edges, so the cell's own gap is narrower.", "r²SCAN": 5.89}]}]}